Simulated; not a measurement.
{"formula": "Y5Mn2Te2", "space_group": "Cmcm", "property": "magnetic moments under pressure", "method": {"name": "r²SCAN+rVV10, from cells of slightly less and more volume with the shape and atoms relaxed, at 0 K", "program": "dft", "known_error": "In our tests of r²SCAN on three strongly magnetic metals, the net moment's fall with pressure was within 12% of the measured one in two of them, but three times too small in YFe₂, and in 29 crystals whose d ln m/d ln V was 1 or more, another meta-GGA found no magnetic order in half, and typically differed by a factor of two in the rest."}, "notes": ["The values leave out spin–orbit coupling.", "The remaining notes are on the crystal's structure and ground state.", "r²SCAN+rVV10 can give a metal moments that are too large, or that the real one lacks, and can choose the wrong order."], "caution": "The crystal's structure or ground state is in some doubt; see the notes after the results.", "structure": {"cell": {"a": 3.92, "b": 15.529, "c": 15.565}, "sites": [["Y", "4c", 0, 0.1066, 0.25], ["Y", "8f", 0, 0.247, 0.6178], ["Y", "8f", 0, 0.4661, 0.1115], ["Mn", "4c", 0, 0.3166, 0.25], ["Mn", "4c", 0, 0.9105, 0.25], ["Te", "8f", 0, 0.1154, 0.0376]], "relaxed_in": "r²SCAN+rVV10", "starting_structure": "a calculated one from the Open Quantum Materials Database"}, "values": {"log_moment_slope_with_log_volume": 0.7, "hydrostatic_bulk_modulus_GPa": 59.8}, "ground_state": {"method": "r²SCAN+rVV10", "program": "dft", "energy_above_hull_meV_per_atom": 15, "magnetic_order": "antiferromagnetic"}, "notes_on_the_results": {"notes": ["With 2% less and more volume (steps of 0.02 in ln V), and the shape and atoms relaxed, in the same magnetic order, the pressure changes by +1.24 and −1.15 GPa, which is a bulk modulus of 59.8 GPa. Each 1% of volume changes a by 0.36%, b by 0.31% and c by 0.33%.", "The integral of the spin density's size, which is 1.17 μB per atom, changes by −1.43% when squeezed and by +1.36% when stretched, so d ln m/d ln V is 0.70.", "The remaining notes are on the crystal's structure and ground state.", "The crystal's relaxation moved far from the starting structure.", "In its magnetic order, a distortion shifts atoms by up to 0.01 Å, which is averaged out in the structure that is given."]}, "run_times": {"this_property": ["r²SCAN+rVV10 relaxation in a fixed cell, 9 runs (36 atoms, 150 k-points, spin-polarised): from 5.6 min to 12 min (both of those: 4 steps) on 16 vCPUs (Intel Xeon), summing to 66 min."]}}